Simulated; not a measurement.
{"formula": "LiNi2O4", "space_group": "Imma", "property": "band gap", "method": {"name": "HSE06, without phonons or spin–orbit coupling", "program": "dft", "known_error": "In our tests on 44 magnetic insulators of 3d metals, HSE06 missed the measured gap, mostly an edge of absorption, by 0.7 eV on average, and was usually too wide."}, "notes": ["The least direct gap is taken within one spin.", "HSE06's band edges were sought on its k-mesh, at points where the ground state's bands lie at or near their edges, and where its own levels pointed to a narrower gap. So a place that symmetry doesn't fix is usually taken from those bands, and is only rough.", "HSE06 can hold up moments and open a false gap in a compound that is really a metal, as many with one d electron or a mixed valence are.", "Coordinates of k are in the reciprocal axes of the conventional cell.", "The remaining notes are on the crystal's structure and ground state.", "r²SCAN+U can choose the wrong magnetic order, or give one to a crystal that really has none."], "values": {"band_gap_eV": 1.81, "gap_type": "indirect", "valence_top_at": "Γ", "conduction_bottom_at": "zone-boundary point k = (0, 0, 1)", "least_direct_gap_eV": 2.43, "least_direct_gap_at": "near k = (0.41, 0.36, 0.42)", "sizes_of_the_largest_moments_within_atomic_spheres_μB": {"Ni": 0.86}}, "structure": {"cell": {"a": 5.569, "b": 5.575, "c": 8.325}, "sites": [["Li", "4e", 0, 0.25, 0.6379], ["Ni", "4a", 0, 0, 0], ["Ni", "4c", 0.25, 0.25, 0.25], ["O", "8h", 0, 0.0256, 0.2238], ["O", "8i", 0.2223, 0.25, 0.0009]], "relaxed_in": "r²SCAN+U (U = 2.4 eV on Ni)", "starting_structure": "a calculated one from the Materials Project"}, "ground_state": {"method": "r²SCAN+U", "program": "dft", "energy_above_hull_meV_per_atom": 0, "band_gap_eV": 0.45, "magnetic_order": "ferromagnetic"}, "notes_on_the_results": {"notes": ["Both edges belong to the majority spin.", "The remaining notes are on the crystal's structure and ground state.", "The crystal's relaxation began in space group P-1 with 14 atoms in the primitive cell, and ended within 0.03 Å of the higher symmetry of space group Imma."]}, "run_times": {"this_property": ["HSE06 single point with band energies (14 atoms, 48 k-points, bands at 6 k-points, spin-polarised): 42 s on 16 vCPUs (Intel Xeon)."]}}